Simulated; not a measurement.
{"formula": "Hf2CrIn", "space_group": "P4/mmm", "property": "plasma frequency and Fermi velocity", "method": {"name": "r²SCAN", "program": "The DFT code and BoltzTraP2 26.3.1", "known_error": "In our tests on 28 metals, its plasma frequencies missed the measured ones by 13% in the median and were mostly too high, most of all in the magnets Fe and FeSn, at 1.7 and 2.6 times the measured."}, "notes": ["BoltzTraP2 interpolated the bands from 360 irreducible k-points. The sums over the Fermi surface are at 300 K, without spin–orbit coupling. The plasma frequency is Drude's, unscreened. All electrons are taken to have one mean free path λ, which isn't calculated. Correlations that make electrons heavier are left out.", "These are the figures of the magnetic order that is given, and can change much with that order.", "The remaining notes are on the crystal's structure and ground state.", "r²SCAN puts the magnetic metals Cr, Fe and Co too low in energy beside many of their compounds, so one that has been made can seem unstable, most of all where that element is among its competing phases.", "r²SCAN can give a metal moments that are too large, or that the real one lacks, and can choose the wrong order."], "values": {"plasma_frequency_eV": 3.21, "rms_fermi_velocity_1e5_m_per_s": 3.92, "resistivity_times_mean_free_path_1e-16_ohm_m2": 20.0, "lowest_plasma_frequency_eV": 1.86, "highest_plasma_frequency_eV": 3.71, "resistivity_times_mean_free_path_along_best_axis_1e-16_ohm_m2": 15.2, "resistivity_times_mean_free_path_along_worst_axis_1e-16_ohm_m2": 54.7}, "structure": {"cell": {"a": 3.327, "c": 6.877}, "sites": [["Hf", "2g", 0, 0, 0.2163], ["Cr", "1c", 0.5, 0.5, 0], ["In", "1d", 0.5, 0.5, 0.5]], "relaxed_in": "r²SCAN", "starting_structure": "a calculated one from the Alexandria database"}, "ground_state": {"method": "r²SCAN", "program": "dft", "energy_above_hull_meV_per_atom": 104, "magnetic_order": "antiferromagnetic"}, "notes_on_the_results": {"notes": ["The plasma frequency is 3.71 eV in the ab plane and 1.86 along c, with a root mean square of 3.21. On their own k-mesh, these sums have 0.49 states per eV and atom at the Fermi level.", "The resistivity times λ is 15.2 × 10⁻¹⁶ Ω m² in the ab plane and 54.7 along c, with a harmonic mean of 20.0."]}, "run_times": {"this_property": ["r²SCAN single point with band energies, 5 runs (8 atoms, 576 k-points, spin-polarised): from 16 s (bands at 360 k-points) to 35 s (bands at 320 k-points) on 16 vCPUs, summing to 2.0 min.", "BoltzTraP2, band interpolation and Boltzmann transport, 3 runs (8 atoms, 12 bands): from 7 s (63 irreducible k-points) to 9 s (360 irreducible k-points) on 4 vCPUs (Intel Xeon), summing to 24 s.", "Together these used 34 vCPU-minutes."]}}